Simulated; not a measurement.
{"formula": "Zr3Al4C6", "space_group": "R-3m", "property": "relaxed structure and formation energy", "method": {"name": "r²SCAN", "program": "dft", "known_error": "On alloys and other crystals with few anions or none in our tests, it missed measured formation enthalpies by 0.05 eV per atom and volumes by 1.5% on average. Its competing phases and elements may have used any of our builds. Put on one zero, their energies agreed within 0.13 meV per atom in nine of ten, but about one magnetic run in fifty ended in another state."}, "notes": ["A learned potential took the relaxation's first steps, and DFT finished it. No distortion of lower symmetry was looked for, except any that an order of spins or orbitals brings, so the crystal may be unstable against one.", "The hull is built from a list of measured and predicted phases of these elements, in the same method. Most of those were relaxed by a learned potential and then loosely by DFT, which in a few left the potential's cell as it was.", "In our tests the cohesive energies of 22 transition metals missed by 0.4 eV per atom on average, and a compound carries its elements' errors in proportion.", "The states at the Fermi level are averaged over about 0.1 eV.", "A label such as Zr1 counts that element's sites, in the structure's order.", "The formation energy is relative to ω-Zr (lower in r²SCAN than its usual form), fcc Al and graphite.", "Our list of phases has no other structure of this formula, so none was compared."], "values": {"formation_energy_eV_per_atom": -0.583, "energy_above_hull_meV_per_atom": 33, "cohesive_energy_eV_per_atom": 6.52, "band_gap_eV": 0.0, "states_at_fermi_level_per_eV_per_atom": 0.15, "unenhanced_sommerfeld_coefficient_mJ_per_K2_per_mol_of_atoms": 0.35, "density_g_per_cm3": 4.76, "volume_Å3_per_atom": 12.18, "magnetic_order": "none", "dimensions_of_bonding": 3, "is_polar": false, "nearest_neighbours_Å": {"Al–C": 1.94, "Zr–C": 2.35}, "neighbours": {"Zr1": "6 C at 2.36 Å and 12 Zr (6 at 3.33 and 6 at 3.34 Å) [ZrC₆ octahedron]", "Zr2": "6 C (3 at 2.35 and 3 at 2.38 Å), 3 Al at 3.00 Å and 9 Zr (3 at 3.33 and 6 at 3.34 Å) [ZrC₆ octahedron]", "Al1": "4 C (3 at 1.96 and 1 at 2.16 Å) and 3 Al at 2.66 Å [AlC₄, with angles of 100 and 117°]", "Al2": "4 C (1 at 1.94 and 3 at 2.13 Å), 3 Al at 2.97 Å and 3 Zr at 3.00 Å [AlC₄ tetrahedron, angles 103 to 115°]", "C1": "3 Al at 2.13 Å and 3 Zr at 2.38 Å", "C2": "5 Al (1 at 1.94, 3 at 1.96 and 1 at 2.16 Å)", "C3": "6 Zr (3 at 2.35 and 3 at 2.36 Å)"}, "lowest_mixture_of_other_formulas": [{"formula": "Zr2Al3C4", "space_group": "P6_3/mmc", "share_of_atoms": 0.692, "formation_energy_eV_per_atom": -0.609, "structure_is_from": "the Materials Project"}, {"formula": "Zr3Al3C5", "space_group": "P6_3/mmc", "share_of_atoms": 0.282, "formation_energy_eV_per_atom": -0.689, "structure_is_from": "the Materials Project"}, {"formula": "C", "share_of_atoms": 0.026}], "energy_above_that_mixture_meV_per_atom": 33}, "measured": ["Measured at an unlisted temperature, in space group R3m: a = 3.318 Å and c = 48.977 Å (Sugiura et al., Journal of Solid State Chemistry 181, 2864, 2008; COD 1528899). The relaxed volume is 1.8% larger. The relaxed crystal is more symmetric than the measured one: its cell's shape differs by strains of up to 0.2%, and its atoms are displaced by up to 0.22 Å.", "Measured on Zr3Al4C6 (R3m): volume 11.97 Å³/atom (diffraction)."], "structure": {"cell": {"a": 3.34, "c": 49.187}, "sites": [["Zr", "3a", 0, 0, 0], ["Zr", "6c", 0, 0, 0.3885], ["Al", "6c", 0, 0, 0.148], ["Al", "6c", 0, 0, 0.2314], ["C", "6c", 0, 0, 0.0837], ["C", "6c", 0, 0, 0.192], ["C", "6c", 0, 0, 0.3055]], "relaxed_in": "r²SCAN", "before_relaxation": {"source": "a calculated one from the Materials Project", "space_group": "R-3m", "cell": {"a": 3.357, "c": 49.305}, "sites": [["Zr", "3a", 0, 0, 0], ["Zr", "6c", 0, 0, 0.3883], ["Al", "6c", 0, 0, 0.1476], ["Al", "6c", 0, 0, 0.2315], ["C", "6c", 0, 0, 0.0837], ["C", "6c", 0, 0, 0.1919], ["C", "6c", 0, 0, 0.3055]]}}, "notes_on_the_results": {"notes": ["Through its 6 C, Zr1 shares edges with 12 Zr, and corners with 6 Zr (Zr–C–Zr 180°). Through its 6 C, Zr2 shares edges with 9 Zr and 3 Al, and corners with 3 Zr (Zr–C–Zr 180°) and 3 Al. Through its 4 C, Al1 shares edges with 3 Al, and corners with 10 Al (Al–C–Al 100 to 180°). Through its 4 C, Al2 shares edges with 3 Zr, and corners with 3 Zr and 10 Al (Al–C–Al 100 to 180°).", "The relaxed crystal is itself among the listed phases, one from the Materials Project, and the Materials Project or the COD lists a sample in its space group.", "No moments survive from a start with parallel spins.", "Its electrons could fill whole bands, but these overlap the next by at least 1.03 eV."]}, "run_times": {"relaxation_and_ground_state": ["The learned potential PET-MAD, first guess at the structure, which DFT may not use (13 atoms): 14 s on 4 vCPUs (AMD EPYC).", "r²SCAN single point, 4 runs (13 atoms): from 8 s (64 k-points, spin-polarised) to 13 s (625 k-points) on 4 vCPUs (AMD EPYC), summing to 41 s.", "r²SCAN relaxation (13 atoms, 242 k-points, 5 steps): 10 s on 16 vCPUs (AMD EPYC).", "r²SCAN single point with band energies (13 atoms, 361 k-points, bands at 165 k-points): 9 s on 16 vCPUs (AMD EPYC).", "Together these used 8.7 vCPU-minutes."]}}